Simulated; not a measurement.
{"formula": "Ag2MnSnTe4", "space_group": "I-42m", "property": "orbital make-up of the electronic states", "method": {"name": "r²SCAN+rVV10, with Löwdin's projections of the states", "program": "our DFT code", "known_error": "In our tests on 61 crystals, our DFT code and VASP agreed within 0.05 eV on a centre and 1 point on a share nine times in ten, but another choice of orbitals often changes a share by 10 to 60% of itself, and typically moves a centre by 0.1 eV, or by 0.3 for an early metal's d and 0.7 for a metal's p."}, "notes": ["Our DFT code projects the states on free atoms' orbitals, made orthogonal by Löwdin's method, and our own script averages over energy, so counts and shares are approximate.", "A shell's centre is the mean energy of the middle 80% of its filled states, over all its element's atoms, and its marks are the means around their 10% and 90% points. Its count includes its share of the bonds, so a formally empty shell has one too.", "Energies are from the valence-band top, and states are counted down to −12 eV, or −17 for Sn 5s, Sn 5p, Te 5s and Te 5p. A shell may have gaps between its marks, so its centre is a mean and needn't be a level. Weight in a distant band can pull a mark far out, and the centre too.", "The shares of the highest filled and the lowest empty state are means over any states that are degenerate with them. Those within 0.3 eV can differ, since a flatter band nearby can outweigh that state.", "The rest of the states lies in shells that aren't named, such as most elements' outer s, or in no orbital, as between the atoms. Most metals' empty p shells aren't projected on, so their neighbours' counts and shares take in part of that weight.", "These states are calculated without spin–orbit coupling, which would split Sn 5p and Te 5p, and could mix or swap the make-up of the band edges.", "The remaining notes are on the crystal's structure and ground state.", "The ground state's band edges weren't searched for again with spin–orbit coupling, so its gap with that may be too wide. The ground state's two gaps alone don't show whether spin–orbit coupling has inverted the bands.", "Without a U, the gap in r²SCAN+rVV10 of a compound with moments on an open d shell can be several times too narrow.", "With spin–orbit coupling a gap in r²SCAN+rVV10 is usually too narrow, unless the bands are inverted, so it needn't be nearer the real one than the gap without.", "r²SCAN+rVV10 can choose the wrong magnetic order, or give one to a crystal that really has none."], "structure": {"cell": {"a": 6.328, "c": 12.926}, "sites": [["Ag", "4d", 0, 0.5, 0.25], ["Mn", "2a", 0, 0, 0], ["Sn", "2b", 0, 0, 0.5], ["Te", "8i", 0.2464, 0.2464, 0.1252]], "relaxed_in": "r²SCAN+rVV10", "starting_structure": "a calculated one from the Materials Project"}, "values": {"filled_shells": {"Ag 4d": {"electrons_per_atom": 9.9, "centre_eV": -3.96, "lower_mark_eV": -4.6, "upper_mark_eV": -2.2}, "Mn 3d": {"electrons_per_atom": 5.4, "centre_eV": -3.41, "lower_mark_eV": -4.3, "upper_mark_eV": -1.6}, "Sn 5s": {"electrons_per_atom": 1.4, "centre_eV": -8.22, "lower_mark_eV": -12.1, "upper_mark_eV": -5.6}, "Sn 5p": {"electrons_per_atom": 2.2, "centre_eV": null, "lower_mark_eV": null, "upper_mark_eV": -1.9}, "Te 5s": {"electrons_per_atom": 1.8, "centre_eV": -11.36, "lower_mark_eV": -12.0, "upper_mark_eV": -7.9}, "Te 5p": {"electrons_per_atom": 4.6, "centre_eV": -2.71, "lower_mark_eV": -4.9, "upper_mark_eV": -0.7}}, "shares_within_0.3_eV_of_the_valence_band_top_percent": {"Te 5p": 73, "Ag 4d": 14, "Mn 3d": 8, "Sn 5p": 1, "the rest": 3}, "shares_within_0.3_eV_of_the_conduction_band_bottom_percent": {"Te 5p": 50, "Sn 5s": 23, "Mn 3d": 11, "Te 5s": 5, "Ag 4d": 3, "Sn 5p": 1, "the rest": 9}, "shares_of_the_highest_filled_state_percent": {"Te 5p": 72, "Ag 4d": 14, "Mn 3d": 10, "Sn 5s": 1, "Te 5s": 1, "the rest": 2}, "shares_of_the_lowest_empty_state_percent": {"Te 5p": 37, "Sn 5s": 22, "Te 5s": 13, "Mn 3d": 10, "Ag 4d": 1, "the rest": 17}}, "ground_state": {"method": "r²SCAN+rVV10", "program": "our DFT code", "energy_above_hull_meV_per_atom": 44, "magnetic_order": "antiferromagnetic"}, "notes_on_the_results": {"notes": ["Part of Sn 5p lies far down, among the s bands, which pull its lower mark down to −11.3 eV, and can pull its centre too, which comes out at −4.55 eV, so neither is given as a value."]}, "run_times": {"this_property": ["Our DFT code, r²SCAN+rVV10 single point with density of states (16 atoms, 5×5×5 k-mesh, 10×10×10 k-mesh for the density of states, spin-polarised): 5.3 min on 16 vCPUs (AMD EPYC)."]}}